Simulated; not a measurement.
{"formula": "La3FeSiS7", "space_group": "P6_3", "property": "altermagnetism and spin splitting", "method": {"name": "r²SCAN", "program": "dft", "known_error": "Its classing of a given order agreed with a second analysis for all 137 antiferromagnets in our tests, and r²SCAN overstated the largest splitting by 40% in the one metal that we set against photoemission (Yang et al., arXiv:2405.12575)."}, "notes": ["These values belong to the calculated collinear order, which may well not be the real one, and another order would have others.", "The remaining notes are on the crystal's structure and ground state.", "r²SCAN can choose the wrong magnetic order, or give one to a crystal that really has none."], "caution": "Some of these results are doubtful; see the notes after them.", "structure": {"cell": {"a": 10.297, "c": 5.836}, "sites": [["La", "6c", 0.1264, 0.3563, 0], ["Fe", "2a", 0, 0, 0.2406], ["Si", "2b", "1/3", "2/3", 0.5826], ["S", "2b", "1/3", "2/3", 0.2226], ["S", "6c", 0.0841, 0.2376, 0.4753], ["S", "6c", 0.1144, 0.5883, 0.7199]], "relaxed_in": "r²SCAN", "starting_structure": "a calculated one from the Materials Project"}, "values": {"is_altermagnet": true, "largest_spin_moment_within_a_sphere_μB": 2.86, "wave_type": "g", "mean_splitting_in_the_top_1_eV_of_filled_states_eV": 0.008, "mean_splitting_in_the_bottom_1_eV_of_empty_states_eV": 0.009, "largest_splitting_in_those_filled_states_eV": 0.054, "is_clearly_below_other_sorts_of_order": false, "best_other_order_less_best_altermagnet_meV_per_magnetic_atom": 0.0}, "ground_state": {"method": "r²SCAN", "program": "dft", "energy_above_hull_meV_per_atom": 44, "magnetic_order": "antiferromagnetic"}, "notes_on_the_results": {"notes": ["Those differ slightly, which adds to the error of any difference between the runs, and can by itself fail a check.", "In the calculated order, spins are opposed in all of the Fe–Fe pairs at 2.92 Å. The real crystal's pattern can be another.", "It is an altermagnet, of g-wave type. No translation or inversion takes one spin's atoms to the other's, but a sixfold screw rotation does. So the two spins' bands are split, with a sign that changes across four surfaces through Γ. Of the orders that were searched, the best that isn't an altermagnet lies within 1 meV per Fe of it, which is too close to rank. That compares the best order of each sort on the structure and k-points of the search's rougher runs, and so leaves out what each gains by relaxing. The two oppose about the same shares of the near pairs of spins, so a list of orders by those shares may show them as one. An order that alternates from cell to cell is no altermagnet. For each of the 3 distinct ways to double the cell, the one that is most like this order was also run, with no atom moved from this order's own relaxed structure. The lowest of those, which alternates across the (100) planes, lies within 1 meV per Fe of it, which is too close to rank. The energy that is given for the best other order counts the lowest of the doubled cells too.", "The splittings leave out spin–orbit coupling, and are between each band and the same band of the other spin at its k-point. A mean splitting is over a mesh of 251 k-points that is skewed to keep off the planes where symmetry allows no splitting. The largest splitting found in the top 1 eV of the filled states is 0.054 eV, between −0.16 and −0.10 eV from the valence top, at a point near k = (0.3, 0.32, 0.28). Bands are paired in order of energy, which understates a splitting where they cross. Here k is in the reciprocal axes of the conventional cell.", "The remaining notes are on the crystal's structure and ground state.", "Started from a learned potential's guess instead, DFT relaxes the crystal into another form, with space group P1 and 22.71 Å³ per atom, which is 7 meV per atom lower, and which the energy above the hull doesn't count.", "Without a U, the gap in r²SCAN of a compound with moments on an open d shell can be several times too narrow."]}, "run_times": {"this_property": ["r²SCAN single point with band energies (24 atoms, 112 k-points, bands at 125 k-points, spin-polarised): 2.1 min on 16 vCPUs (AMD EPYC).", "r²SCAN single point, 3 runs (spin-polarised): from 25 s (24 atoms, 96 k-points) to 3.1 min (48 atoms, 48 k-points) on 16 vCPUs (AMD EPYC), summing to 4.6 min.", "r²SCAN single point (48 atoms, 48 k-points, spin-polarised): 1.9 min on 16 vCPUs (AMD EPYC).", "Together these used 2.3 vCPU-hours."]}}